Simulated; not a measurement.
{"formula": "RaCe2Mn2O7", "space_group": "I4/mmm", "property": "magnetic ground state among collinear orders", "method": {"name": "r²SCAN+U (U = 1 eV on Ce and 1.7 eV on Mn)", "program": "dft", "known_error": "On oxides and halides with a U in our tests, it told rightly whether a magnet has a net moment or is an antiferromagnet in 158 of 184, missed measured ordered moments by 0.3 μB on average, and gave an order to 10 of 11 that really have none."}, "notes": ["The moments are spins alone, and a site's is that within a sphere whose radius is about 0.4 of its atom's shortest bond.", "The values with spin–orbit coupling rest on a further run, with no atom moved and the spins started along c. All the others leave it out. A small change in Ce's spin doesn't show that the coupling matters little.", "The polarisation is averaged over about 0.1 eV.", "Nearly all the compounds of Ra from which the hull is built are copies of like elements' compounds, so a missing competing phase is likelier than usual."], "caution": "Some of these results are doubtful; see the notes after them.", "structure": {"cell": {"a": 3.971, "c": 20.673}, "sites": [["Ra", "2a", 0, 0, 0], ["Ce", "4e", 0, 0, 0.1826], ["Mn", "4e", 0, 0, 0.3993], ["O", "2b", 0, 0, 0.5], ["O", "4e", 0, 0, 0.291], ["O", "8g", 0, 0.5, 0.1106]], "relaxed_in": "r²SCAN+U (U = 1 eV on Ce and 1.7 eV on Mn)", "starting_structure": "a guess, made by putting other elements into another crystal's structure, with its cell estimated from like compounds, by learned potentials and a fit to DFT's volumes"}, "values": {"magnetic_order": "ferromagnetic", "kind_of_order_is_decided_in_this_method": false, "net_moment_μB_per_formula_unit": 10.0, "magnetisation_T": 0.71, "site_moments_μB": {"Ce": 0.81, "Mn": 3.6}, "spin_polarisation_at_fermi_level_percent": 100, "whole_band_gap_of_the_insulating_spin_eV": 3.15, "with_spin_orbit": {"sizes_of_spin_moments_μB": {"Ce": 0.79, "Mn": 3.61}, "net_spin_moment_μB_per_formula_unit": 9.98}, "without_it_on_the_same_k_points": {"sizes_of_spin_moments_μB": {"Ce": 0.8, "Mn": 3.61}, "net_spin_moment_μB_per_formula_unit": 10.0}, "list_of_orders": [{"order": "parallel spins", "energy_meV_per_magnetic_atom": 0}, {"order": "spins opposed in none of the Mn–Mn pairs at 3.97 Å, none at 4.17 Å, all at 6.78 Å and none of the Ce–Mn pairs at 3.23 Å", "energy_meV_per_magnetic_atom": 7.9}, {"order": "spins opposed in none of the Mn–Mn pairs at 3.97 Å, none at 4.17 Å, all at 6.78 Å and all of the Ce–Mn pairs at 3.23 Å", "energy_meV_per_magnetic_atom": 10.4}, {"order": "Ce opposed to Mn (spins opposed in none of the Mn–Mn pairs at 3.97 Å, none at 4.17 Å, none at 6.78 Å and all of the Ce–Mn pairs at 3.23 Å)", "energy_meV_per_magnetic_atom": 15.0}, {"order": "spins opposed in all of the Mn–Mn pairs at 3.97 Å, all at 4.17 Å, half at 6.78 Å and all of the Ce–Mn pairs at 3.23 Å", "energy_meV_per_magnetic_atom": 157}]}, "ground_state": {"method": "r²SCAN+U", "program": "dft", "energy_above_hull_meV_per_atom": 67}, "notes_on_the_results": {"notes": ["By their coarse meshes of k-points, the list's energies can be several meV off.", "The search of magnetic orders also led to another form, with space group C2 and 13.90 Å³ per atom, which is 15 meV per atom lower, and which the energy above the hull doesn't count. That form is ferromagnetic, with moments of up to 3.93 μB within atomic spheres.", "The pairs of Mn spins that O bridges at over 140° are Mn–O–Mn at 3.97 Å (168°) and 4.17 Å (180°).", "This is the lowest state, but for one that is told of below, found from 19 collinear starts. The list's distances and energies, per Ce or Mn atom, are from rougher runs with fewer k-points, on the structure relaxed from parallel spins. With the two compared states relaxed and with the full k-points, the best other state (spins opposed in all of the Mn–Mn pairs at 3.97 Å, none at 4.17 Å, half at 6.78 Å and half of Ce–Mn at 3.23 Å) lies 8.0 meV per Ce or Mn atom higher. The list leaves out further states, from +27 up.", "The best other state has relaxed into a structure that differs from the ground state's by a strain of up to 2.6% and shifts of up to 0.54 Å. A start with parallel spins that is relaxed from there ends in another form, 15 meV per atom below the one whose results are given here. So the difference between the orders holds a change of structure, and isn't only a coupling of the spins.", "An order of the f orbitals shifts atoms by up to 0.07 Å, which is averaged out in the structure that is given. Before that averaging, Ce has 9 O at 2.24 to 2.98 Å.", "The electrons with a U may settle in several states, and this is the lowest that a search found in this cell. The orbitals with a U have less symmetry than the starting structure, and the atoms were free to follow. The moment on Ce is the spin alone, without the orbital moment, which opposes the spin and is usually larger. A run that starts from free atoms' orbitals, with high parallel spins, ends instead in another metallic state. Before DFT's relaxation, which may have begun from a structure that a learned potential had relaxed, that lies 55 meV per atom above the lowest state that a search of the orbitals finds.", "It is a half-metal, with its gap in the minority spin.", "The crystal comes out as a metal with its U, which suits insulators: a U favours moments, and an order of charges or orbitals that would open a gap can be missed."]}}